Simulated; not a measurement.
{"series": "Ions by the loss of X from MoFX (X doubly bound), in the gas", "what_changes": "the ligand X", "about": "These values are gathered from the members' own records, and the series may have further members that aren't given here. A pair of members is compared in the methods that have both. The methods disagree on it if two put it in opposite orders, each by more than any stated margin, and it's otherwise too close to tell if one is within that margin. Signs are counted likewise. A percentage is null where the mean size is within the margin. Agreement between methods doesn't show that they're right.", "quantities": [{"quantity": "the threshold at 0 K of dissociative attachment, with the electron on what is lost, in eV", "methods_and_checks": ["A threshold is the least energy that an electron has to bring for the parts at rest, with no barrier or resonance calculated, and a negative one means that the step gives out energy. Single points in PySCF, in a triple-zeta basis with diffuse functions (quadruple zeta for CCSD(T)), on ωB97X-D3(BJ) structures, with a shared spin–orbit shift and, unless the value is vertical, zero-point energy. A member may never have been made. Each ion has the lowest form that any start reached. Other isomers weren't searched for, and may lie lower. Thresholds of attachment aren't checked against measurements."], "members": [{"member": "e⁻ + MoOF → MoF + O⁻ (X = O)", "note": "ωB97M-V is 0.38 eV from CCSD(T) for this value, so the main value is unsure.", "ωB97M-V": 4.85, "PBE0-D3(BJ)": 4.86, "r²SCAN-D4": 5.03, "B2GP-PLYP-D3(BJ)": 5.29, "CCSD(T)": 5.23}, {"member": "e⁻ + MoSF → MoF + S⁻ (X = S)", "ωB97M-V": 2.31, "PBE0-D3(BJ)": 2.42, "r²SCAN-D4": 2.54, "B2GP-PLYP-D3(BJ)": 2.66, "CCSD(T)": 2.64}, {"member": "e⁻ + Mo(NtBu)F → MoF + NtBu⁻ (X = NtBu, tert-butylimido)", "note": "ωB97M-V is 0.43 eV from CCSD(T) for this value, so the main value is unsure.", "ωB97M-V": 4.39, "PBE0-D3(BJ)": 4.47, "r²SCAN-D4": 4.42, "B2GP-PLYP-D3(BJ)": 4.89, "CCSD(T)": 4.82}], "agreement": {"margin": 0.05, "all methods": {"on_each_member's_sign": {"agree": 3, "disagree": 0}, "on_each_pair's_order": {"agree": 3, "disagree": 0}}, "PBE0-D3(BJ) against ωB97M-V": {"on_each_member's_sign": {"agree": 3, "disagree": 0}, "on_each_pair's_order": {"agree": 3, "disagree": 0}, "mean_difference": 0.0667, "mean_absolute_difference_as_percent_of_the_mean_size": 1.7, "mean_absolute_difference_in_changes_between_members_as_percent_of_their_mean_size": 3.9}, "r²SCAN-D4 against ωB97M-V": {"on_each_member's_sign": {"agree": 3, "disagree": 0}, "on_each_pair's_order": {"agree": 3, "disagree": 0}, "mean_difference": 0.147, "mean_absolute_difference_as_percent_of_the_mean_size": 3.8, "mean_absolute_difference_in_changes_between_members_as_percent_of_their_mean_size": 7.9}, "B2GP-PLYP-D3(BJ) against ωB97M-V": {"on_each_member's_sign": {"agree": 3, "disagree": 0}, "on_each_pair's_order": {"agree": 3, "disagree": 0}, "mean_difference": 0.43, "mean_absolute_difference_as_percent_of_the_mean_size": 11.2, "mean_absolute_difference_in_changes_between_members_as_percent_of_their_mean_size": 5.9}, "CCSD(T) against ωB97M-V": {"on_each_member's_sign": {"agree": 3, "disagree": 0}, "on_each_pair's_order": {"agree": 3, "disagree": 0}, "mean_difference": 0.38, "mean_absolute_difference_as_percent_of_the_mean_size": 9.9, "mean_absolute_difference_in_changes_between_members_as_percent_of_their_mean_size": 3.9}}}, {"quantity": "the threshold at 0 K of dissociative ionisation, in eV", "methods_and_checks": ["A threshold is the least energy that an electron has to bring for the parts at rest, with no barrier or resonance calculated, and a negative one means that the step gives out energy. Single points in PySCF, in a triple-zeta basis with diffuse functions (quadruple zeta for CCSD(T)), on ωB97X-D3(BJ) structures, with a shared spin–orbit shift and, unless the value is vertical, zero-point energy. A member may never have been made. Each ion has the lowest form that any start reached. Other isomers weren't searched for, and may lie lower. The check that follows covers only the members that are marked as within it. On 16 measured thresholds of dissociative ionisation (of halomethanes, three hydrides and three carbonyls), ωB97M-V is off by a mean of 0.25 eV (2.1%), which passes the limit of 3% that was set beforehand, as do its trends."], "members": [{"member": "e⁻ + MoOF → MoF⁺ + O + 2 e⁻ (X = O)", "note": "ωB97M-V is 0.45 eV from CCSD(T) for this value, so the main value is unsure. CCSD(T) is unsure, since its triples move it by 0.75 eV for this value.", "ωB97M-V": 14.18, "PBE0-D3(BJ)": 14.27, "r²SCAN-D4": 14.78, "B2GP-PLYP-D3(BJ)": 14.57, "CCSD(T)": 14.63}, {"member": "e⁻ + MoSF → MoF⁺ + S + 2 e⁻ (X = S)", "note": "ωB97M-V is 0.38 eV from CCSD(T) for this value, so the main value is unsure. CCSD(T) is unsure, since its triples move it by 0.66 eV for this value.", "ωB97M-V": 12.3, "PBE0-D3(BJ)": 12.53, "r²SCAN-D4": 12.93, "B2GP-PLYP-D3(BJ)": 12.57, "CCSD(T)": 12.68}, {"member": "e⁻ + Mo(NtBu)F → MoF⁺ + NtBu + 2 e⁻ (X = NtBu, tert-butylimido)", "note": "ωB97M-V is 0.63 eV from CCSD(T) for this value, so the main value is unsure. CCSD(T) is unsure, since its triples move it by 0.68 eV for this value.", "ωB97M-V": 12.53, "PBE0-D3(BJ)": 12.72, "r²SCAN-D4": 12.97, "B2GP-PLYP-D3(BJ)": 13.03, "CCSD(T)": 13.16}], "agreement": {"margin": 0.05, "all methods": {"on_each_member's_sign": {"agree": 3, "disagree": 0}, "on_each_pair's_order": {"agree": 2, "disagree": 0, "too_close_to_tell": 1}}, "PBE0-D3(BJ) against ωB97M-V": {"on_each_member's_sign": {"agree": 3, "disagree": 0}, "on_each_pair's_order": {"agree": 3, "disagree": 0}, "mean_difference": 0.17, "mean_absolute_difference_as_percent_of_the_mean_size": 1.3, "mean_absolute_difference_in_changes_between_members_as_percent_of_their_mean_size": 7.4}, "r²SCAN-D4 against ωB97M-V": {"on_each_member's_sign": {"agree": 3, "disagree": 0}, "on_each_pair's_order": {"agree": 2, "disagree": 0, "too_close_to_tell": 1}, "mean_difference": 0.557, "mean_absolute_difference_as_percent_of_the_mean_size": 4.3, "mean_absolute_difference_in_changes_between_members_as_percent_of_their_mean_size": 10.1}, "B2GP-PLYP-D3(BJ) against ωB97M-V": {"on_each_member's_sign": {"agree": 3, "disagree": 0}, "on_each_pair's_order": {"agree": 3, "disagree": 0}, "mean_difference": 0.387, "mean_absolute_difference_as_percent_of_the_mean_size": 3.0, "mean_absolute_difference_in_changes_between_members_as_percent_of_their_mean_size": 12.2}, "CCSD(T) against ωB97M-V": {"on_each_member's_sign": {"agree": 3, "disagree": 0}, "on_each_pair's_order": {"agree": 3, "disagree": 0}, "mean_difference": 0.487, "mean_absolute_difference_as_percent_of_the_mean_size": 3.7, "mean_absolute_difference_in_changes_between_members_as_percent_of_their_mean_size": 13.3}}}, {"quantity": "the threshold at 0 K of dissociative attachment, with the electron on what remains, in eV", "methods_and_checks": ["A threshold is the least energy that an electron has to bring for the parts at rest, with no barrier or resonance calculated, and a negative one means that the step gives out energy. Single points in PySCF, in a triple-zeta basis with diffuse functions (quadruple zeta for CCSD(T)), on ωB97X-D3(BJ) structures, with a shared spin–orbit shift and, unless the value is vertical, zero-point energy. A member may never have been made. Each ion has the lowest form that any start reached. Other isomers weren't searched for, and may lie lower. Thresholds of attachment aren't checked against measurements."], "members": [{"member": "e⁻ + MoOF → MoF⁻ + O (X = O)", "note": "The methods disagree on the spin of MoF⁻: the septet is lower in r²SCAN-D4, by up to 0.07 eV. The relaxed MoF⁻ is taken as the quintet in every method.", "ωB97M-V": 5.44, "PBE0-D3(BJ)": 5.58, "r²SCAN-D4": 5.9, "B2GP-PLYP-D3(BJ)": 5.88, "CCSD(T)": 5.68}, {"member": "e⁻ + MoSF → MoF⁻ + S (X = S)", "note": "The methods disagree on the spin of MoF⁻: the septet is lower in r²SCAN-D4, by up to 0.07 eV. The relaxed MoF⁻ is taken as the quintet in every method.", "ωB97M-V": 3.56, "PBE0-D3(BJ)": 3.84, "r²SCAN-D4": 4.06, "B2GP-PLYP-D3(BJ)": 3.87, "CCSD(T)": 3.73}, {"member": "e⁻ + Mo(NtBu)F → MoF⁻ + NtBu (X = NtBu, tert-butylimido)", "note": "The methods disagree on the spin of MoF⁻: the septet is lower in r²SCAN-D4, by up to 0.07 eV. The relaxed MoF⁻ is taken as the quintet in every method. ωB97M-V is 0.42 eV from CCSD(T) for this value, so the main value is unsure.", "ωB97M-V": 3.79, "PBE0-D3(BJ)": 4.03, "r²SCAN-D4": 4.1, "B2GP-PLYP-D3(BJ)": 4.34, "CCSD(T)": 4.21}], "agreement": {"margin": 0.05, "all methods": {"on_each_member's_sign": {"agree": 3, "disagree": 0}, "on_each_pair's_order": {"agree": 2, "disagree": 0, "too_close_to_tell": 1}}, "PBE0-D3(BJ) against ωB97M-V": {"on_each_member's_sign": {"agree": 3, "disagree": 0}, "on_each_pair's_order": {"agree": 3, "disagree": 0}, "mean_difference": 0.22, "mean_absolute_difference_as_percent_of_the_mean_size": 5.2, "mean_absolute_difference_in_changes_between_members_as_percent_of_their_mean_size": 7.4}, "r²SCAN-D4 against ωB97M-V": {"on_each_member's_sign": {"agree": 3, "disagree": 0}, "on_each_pair's_order": {"agree": 2, "disagree": 0, "too_close_to_tell": 1}, "mean_difference": 0.423, "mean_absolute_difference_as_percent_of_the_mean_size": 9.9, "mean_absolute_difference_in_changes_between_members_as_percent_of_their_mean_size": 10.1}, "B2GP-PLYP-D3(BJ) against ωB97M-V": {"on_each_member's_sign": {"agree": 3, "disagree": 0}, "on_each_pair's_order": {"agree": 3, "disagree": 0}, "mean_difference": 0.433, "mean_absolute_difference_as_percent_of_the_mean_size": 10.2, "mean_absolute_difference_in_changes_between_members_as_percent_of_their_mean_size": 12.8}, "CCSD(T) against ωB97M-V": {"on_each_member's_sign": {"agree": 3, "disagree": 0}, "on_each_pair's_order": {"agree": 3, "disagree": 0}, "mean_difference": 0.277, "mean_absolute_difference_as_percent_of_the_mean_size": 6.5, "mean_absolute_difference_in_changes_between_members_as_percent_of_their_mean_size": 13.3}}}]}